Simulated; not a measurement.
{"material": "Fm-3m Pt(111) on P6/mmm YCu₅(0001)", "family": "joints between two conductors", "design": {"substrate": "YCu5", "film": "Pt", "fit": 1}, "method": "One abrupt interface between two stoichiometric slabs in vacuum, at 0 K, with the film strained to the substrate. Indices are on the axes of each space group's standard setting. Each crystal was relaxed beforehand in r²SCAN+rVV10 in VASP. The learned potential PET-MAD ranked its faces and endings, and with D3 chose the arrangement, and but for magnetic metals and some other magnets set the film's thinning and inner displacements and each slab's far face, which DFT holds as they are. r²SCAN+rVV10 in our DFT code (PAW, 480 eV, dipole correction) relaxed up to 6 Å on each side of the interface, and the same atoms of each slab alone, for up to three pairs of endings. The values are those of the pair with the highest work of separation less the cost of its two cuts, which is the potential's less what the bare slabs gain in DFT.", "check_against_measurements": {"summary": "The works were compared with published values for 30 pairs. The 6 pairs of solid elements, whose values rest on estimated surface energies, were 0.27 J/m² off (root mean square), but the 24 of a metal on a carbide, nitride or boride, mostly measured as liquid drops and then raised by 28% (the median by which the solid metals' calculated surface energies exceed their liquids' measured surface tensions), were 1.3 J/m² too high on average, and their differences hardly beat predicting none (1.15 against 1.26 J/m²). The work functions of 41 faces, nearly all of elements, were 0.31 eV off, and 0.11 eV too low on average. Works between other compounds, and the distance, are unchecked. About a fifth of the library was added after this comparison: most of its magnets, ordered alloys and semimetals, every crystal of over 24 atoms, and those with Pr, Nd or a noble gas.", "properties": {"work of separation": {"bar": "missed, with an error in a change of 1.18 J/m², against a bar of 0.45 and 1.44 for predicting no change", "least_change_taken_as_resolved": "1.45 J/m²"}, "contact potential": {"bar": "missed, with an error in a change of 0.41 eV, against a bar of 0.30 and 0.82 for predicting no change", "least_change_taken_as_resolved": "0.45 eV"}}}, "warnings": ["Nothing tests how far the two crystals would react in time, or whether this interface could be grown. Other faces, endings or oxygen contents can give very different values."], "substrate": {"formula": "YCu5", "space_group": "P6/mmm", "lattice_lengths_A": [4.995, 4.995, 4.01], "face": "(0001)", "cells_in_the_ending": 1, "outer_planes_before_relaxing": "YCu₂, Cu₃ at 2.0 Å", "on_the_relaxed_bare_face": "each element's outermost atom lies at a depth of 0.0 Å for Cu and 0.1 Å for Y", "bare_work_function_eV": 4.13}, "film": {"formula": "Pt", "space_group": "Fm-3m", "lattice_lengths_A": [3.935, 3.935, 3.935], "face": "(111)", "cells_in_the_ending": 1, "outer_planes_before_relaxing": "Pt, Pt at 2.3 Å", "note": "The lattice lengths are the unstrained crystal's, and the bare levels the strained film's.", "bare_work_function_eV": 5.73}, "fit": "3 cells of Pt(111) on 1 of YCu₅(0001), with [11-2] along [11-20], in 21.6 Å² and 36 atoms; the film is strained by +3.6% and +3.6% in the plane and −4.2% along its normal", "values": {"work_of_separation_J_per_m2": 4.96, "shortest_distance_across_A": 2.6, "contact_potential_eV": 1.61}, "standard_errors": {}, "definitions": {"work_of_separation_J_per_m2": "The energy to part the interface into two relaxed slabs, with the film still strained.", "shortest_distance_across_A": "The shortest distance between an atom of the substrate and one of the film.", "contact_potential_eV": "The film's work function less the substrate's, on the bare faces that join."}, "search": ["the learned potential PET-MAD, with D3's dispersion, relaxed 32 placings of 2 pairs of endings, and has a work of separation of 5.20 J/m² for this one", "YCu₅ ends, before relaxing and in one cell of its face, in YCu₂, Cu₃ at 2.0 Å"], "other_endings": ["in the same DFT with YCu₅ ending in Cu₃, YCu₂ at 2.0 Å, which ranks 0.51 J/m² behind: contact potential +1.11 eV and work of separation 4.45 J/m², with a bare work function of 4.62 eV for YCu₅ and Pt–Cu nearest across (its joined cell's furthest atom, of Pt, moved 0.70 Å)"], "bonding": "shortest distance across 2.60 Å (Pt–Cu, the film's atom first); contacts within 1.17 times their covalent radii and 0.7 Å of both atoms' shortest: Pt–Cu 27.8 per nm² at 2.60 Å, Pt–Y 13.9 per nm² at 2.84 Å", "structure": {"cell_A": [[4.995, 0.0, 0.0], [-2.497, 4.326, 0.0], [0.0, 0.0, 36.0]], "symbols": "Cu Cu Cu Y Cu Cu Cu Cu Cu Y Cu Cu Cu Cu Cu Y Cu Cu Pt Pt Pt Pt Pt Pt Pt Pt Pt Pt Pt Pt Pt Pt Pt Pt Pt Pt", "substrate_atoms": 18, "positions_from_the_learned_potential_A": [[3.74, 2.16, 6.56], [2.49, 0.0, 6.56], [1.24, 2.16, 6.55], [2.5, 4.33, 8.43], [0.0, 2.88, 8.5], [2.5, 1.44, 8.5], [3.75, 2.16, 10.48], [-0.0, 4.33, 10.48], [1.25, 2.16, 10.49], [0.0, 0.0, 12.39], [0.0, 2.88, 12.48], [2.5, 1.44, 12.48], [3.75, 2.15, 14.47], [-0.01, 4.32, 14.47], [1.25, 2.16, 14.48], [2.49, 4.32, 16.26], [-0.0, 2.88, 16.51], [2.49, 1.44, 16.51], [4.16, 1.44, 29.45], [2.49, 4.32, 27.26], [3.32, 2.87, 25.11], [4.16, 1.43, 22.96], [2.49, 4.32, 20.76], [0.85, 1.48, 18.52], [1.66, 2.88, 29.45], [2.49, 1.43, 27.26], [0.83, 4.31, 25.11], [1.66, 2.88, 22.96], [2.49, 1.43, 20.79], [3.35, 2.84, 18.52], [-0.84, 4.32, 29.45], [-0.01, 2.87, 27.26], [0.83, 1.43, 25.11], [-0.85, 4.32, 22.96], [-0.01, 2.88, 20.79], [0.78, 4.32, 18.52]], "relaxed_positions_A": [[3.74, 2.16, 6.56], [2.49, 0.0, 6.56], [1.24, 2.16, 6.55], [2.5, 4.33, 8.43], [0.0, 2.88, 8.5], [2.5, 1.44, 8.5], [3.75, 2.16, 10.48], [-0.0, 4.33, 10.48], [1.25, 2.16, 10.49], [-0.0, -0.0, 12.43], [-0.0, 2.88, 12.5], [2.49, 1.44, 12.5], [3.75, 2.15, 14.5], [-0.01, 4.32, 14.5], [1.25, 2.17, 14.5], [2.49, 4.32, 16.32], [-0.0, 2.88, 16.55], [2.49, 1.44, 16.55], [4.16, 1.44, 29.47], [2.49, 4.32, 27.28], [3.32, 2.87, 25.13], [4.16, 1.42, 22.99], [2.49, 4.32, 20.79], [0.86, 1.49, 18.58], [1.66, 2.88, 29.47], [2.49, 1.43, 27.28], [0.83, 4.32, 25.13], [1.66, 2.88, 22.99], [2.49, 1.44, 20.84], [3.36, 2.82, 18.58], [-0.84, 4.32, 29.47], [-0.01, 2.88, 27.28], [0.83, 1.43, 25.13], [-0.85, 4.32, 22.99], [-0.0, 2.88, 20.84], [0.76, 4.32, 18.58]], "largest_force_eV_per_A": 0.01}, "run_times": ["structure search with the learned potential PET-MAD and D3 (36 atoms): 105 s on 16 vCPUs (AMD EPYC).", "r²SCAN+rVV10 relaxation of a slab in our DFT code, 5 runs (18 to 36 atoms): 29 to 88 s each on 16 vCPUs (AMD EPYC).", "r²SCAN+rVV10 single point of a slab in our DFT code, 5 runs (18 to 36 atoms): 19 to 102 s each on 16 vCPUs (AMD EPYC, Intel Xeon)."]}